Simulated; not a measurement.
{"material": "amorphous SiO₂/largely crystalline HfO₂ with an oxide layer of 75% Nb and 25% Sn", "family": "dipole layers between amorphous silica and largely crystalline hafnia", "design": {"dopant": "Nb", "codopant": "Sn", "share": 25}, "added_cations_1e14_per_cm2": {"Nb": 5.44, "Sn": 1.81}, "method": "Learned potentials made this structure. NEP89 quenched the two films, and PET-MAD relaxed them, and then, with every mass set to 25 u, melted the middle of the stack at 5000 K, held it at 3200 K for 4.5 ps, cooled it to 1400 K in 9 ps and then to 100 K, and relaxed it. r²SCAN at 500 eV (PAW, Γ point, dipole correction) then relaxed it for up to 12 steps, towards 0.12 eV/Å. Atoms tagged 0 stayed where the potentials put them, and those tagged 2 moved as one body. The undoped stacks' and crystalline oxides' values were calculated beforehand in the DFT code, with the same PAW files. A threshold shift is the vacuum step of a blank, which is the same stack with a layer of HfO₂, less this stack's.", "check_against_measurements": "This method missed its check: for six elements, differences between mean shifts were 0.32 V off, where 0.25 was allowed and predicting no change gives 0.44. That supports a large change's direction, and not its size. The other quantities are unchecked. No measured shift was compared for Nb. No measured shift was compared for Sn.", "limits": "There is no silicon channel, gate metal or fixed charge, and the layer was put at the interface by hand. The potentials have no explicit long-range electrostatics. PET-MAD's energies favour large dipoles more than r²SCAN's do, so it probably exaggerates differences between layers. The slab's free faces can set its gap. The melt's height is fixed by an assumed volume for each oxide, which the added thickness mostly repeats.", "note": "This is one small glass. Its step scatters from glass to glass by 0.6 to 1.2 V, depending on the layer, so only the mean of many is a prediction. A state's shares are as the DFT code divides it among the atoms, and another division would give other shares.", "zero_of_the_shifts": "The blank only adds HfO₂ to HfO₂, which should shift nothing, yet its vacuum step lies 0.26 ± 0.05 V from that of the stack with no layer, for an unknown cause. So the zero of these shifts is unsure by about that much, and those from the blank were mostly more negative than the measured ones. This layer's mean shift is negative from the blank and positive from the stack with no layer, so the calculation doesn't show which way it moves a threshold.", "threshold_shift_of_all_cells_V": {"mean": -0.261, "standard_error": 0.077, "cells": 123, "mean_from_the_stack_with_no_layer": 0.012}, "r2SCAN": {"vacuum_step_hafnia_less_silica_eV": -1.206, "slab_gap_eV": 3.373, "highest_filled_state_shares": {"O": 0.96, "Si": 0.0, "Hf": 0.04, "Nb": 0.0, "Sn": 0.0}, "lowest_empty_state_shares": {"O": 0.33, "Si": 0.01, "Hf": 0.02, "Nb": 0.59, "Sn": 0.04}, "threshold_shift_V": -0.344, "largest_force_left_eV_per_angstrom": 0.088, "dopants": {"Nb": {"effective_coordination_number": 4.69, "oxygen_bond_angstrom": 1.916, "share_of_its_oxygens_on_Si": 0.28, "share_of_its_oxygens_on_Hf": 0.48}, "Sn": {"effective_coordination_number": 5.81, "oxygen_bond_angstrom": 2.052, "share_of_its_oxygens_on_Si": 0.25, "share_of_its_oxygens_on_Hf": 0.67}}, "Si_O_Si_bridges": 42, "oxygens_on_one_Si": 12, "O_O_bonds": 0}, "structure_from_the_learned_potentials": {"cell_angstrom": [10.5, 10.5, 30.0], "elements": "O O Si O O O O O O O Si O O O Si Si O O Si Si O O Si Si O O Si O Si Si O Si Si Si Si Si O Si Si O Si O Si O O O O O Si O O O O O O Si O O O O O O O Si O O Si O O O O O Hf O O Hf O O O O O Hf Hf Hf O Hf O O O O Hf O O O Hf O O Hf Hf O O O O O O O Hf O O O Hf Hf Hf O O O O O O O O Hf O O O Hf Hf Hf O Hf O Hf O O Hf O O O O Hf Hf Hf O O Nb O O O Nb O O O Nb O Sn O O O O O O O Nb Sn O O O O Nb O Nb", "tags": "010111010010110100001001011111000111000000000101000011110111110111111000211212212211112222212211112211211212211121122121221121121222211211221221111111111111111111111111111", "positions_angstrom": [[8.918, 8.432, 8.506], [4.609, 8.865, 12.133], [9.775, 1.052, 7.273], [7.858, 10.062, 10.299], [9.832, 8.24, 10.94], [5.599, 0.602, 11.208], [4.837, 8.443, 8.104], [1.992, 9.535, 18.549], [6.283, 1.078, 8.72], [0.777, 1.049, 6.685], [9.574, 9.845, 16.85], [5.702, 6.305, 5.676], [1.884, 1.791, 9.354], [4.95, 6.679, 10.112], [7.134, 6.383, 6.548], [2.441, 0.832, 15.627], [3.78, 4.45, 5.421], [2.109, 9.531, 5.56], [1.842, 8.138, 6.402], [5.511, 2.351, 8.074], [9.845, 10.256, 18.455], [2.535, 3.349, 7.375], [4.111, 5.93, 6.072], [7.924, 3.84, 10.518], [6.579, 3.515, 7.852], [0.4, 9.217, 13.112], [0.598, 1.085, 10.013], [3.091, 5.509, 12.238], [0.714, 8.852, 11.545], [8.487, 8.553, 10.083], [4.159, 5.885, 7.696], [8.142, 3.76, 7.574], [2.794, 3.078, 8.944], [3.014, 1.604, 13.423], [2.441, 4.137, 11.797], [10.159, 3.157, 12.213], [8.94, 2.442, 6.973], [2.239, 0.499, 6.258], [9.228, 8.556, 6.916], [8.087, 7.658, 6.146], [5.133, 6.892, 8.539], [8.111, 5.044, 6.549], [3.501, 2.99, 6.11], [4.367, 2.756, 9.143], [4.866, 2.257, 6.6], [0.981, 10.148, 10.611], [2.849, 6.98, 5.753], [6.736, 4.896, 10.791], [3.508, 9.333, 8.434], [3.264, 0.193, 7.54], [6.653, 6.576, 8.09], [2.259, 8.384, 7.971], [7.392, 7.488, 10.667], [0.952, 4.08, 12.413], [3.252, 2.973, 12.613], [4.266, 10.216, 11.366], [0.204, 7.961, 6.458], [2.448, 4.113, 10.158], [7.492, 2.276, 10.653], [5.527, 6.544, 12.548], [5.002, 8.633, 16.222], [3.857, 1.311, 14.836], [8.663, 4.085, 9.085], [6.862, 0.843, 10.229], [3.621, 9.846, 9.936], [9.009, 4.125, 11.666], [6.248, 6.412, 11.115], [0.016, 1.956, 11.222], [1.602, 1.386, 14.286], [9.102, 10.183, 6.663], [2.8, 1.732, 5.328], [9.939, 0.973, 8.892], [10.311, 8.056, 24.246], [5.165, 10.447, 21.034], [8.647, 10.483, 20.945], [6.811, 2.809, 24.248], [1.654, 6.843, 17.38], [1.564, 4.102, 24.62], [3.311, 1.333, 22.858], [3.308, 7.576, 19.252], [10.309, 9.308, 22.662], [3.311, 2.807, 24.246], [5.105, 1.196, 19.324], [10.276, 9.047, 20.555], [10.159, 3.818, 16.012], [3.178, 8.387, 17.335], [8.561, 1.663, 24.672], [3.311, 6.584, 22.86], [6.812, 6.583, 22.86], [8.559, 9.352, 24.62], [8.561, 5.471, 23.147], [10.297, 2.239, 19.048], [10.312, 6.586, 22.856], [1.56, 1.661, 24.67], [1.452, 1.02, 18.959], [8.41, 7.89, 20.636], [1.238, 10.492, 20.892], [10.399, 3.739, 20.519], [3.311, 8.057, 24.247], [5.061, 1.661, 24.672], [1.671, 2.691, 20.461], [2.347, 9.671, 15.761], [10.31, 1.335, 22.86], [7.965, 9.603, 16.652], [10.498, 5.069, 18.963], [5.062, 6.911, 24.672], [5.098, 6.489, 19.408], [6.81, 9.307, 22.664], [10.31, 4.058, 22.666], [6.807, 5.309, 19.085], [6.795, 9.084, 20.604], [8.513, 1.349, 19.272], [6.812, 8.056, 24.247], [1.517, 5.164, 21.073], [6.713, 2.575, 18.834], [5.057, 4.102, 24.621], [8.558, 4.103, 24.622], [6.894, 10.48, 19.069], [6.811, 1.334, 22.86], [8.501, 2.715, 20.741], [8.563, 6.911, 24.672], [5.061, 0.221, 23.147], [10.317, 7.588, 19.162], [9.642, 2.481, 13.585], [3.311, 4.057, 22.662], [3.392, 3.65, 20.584], [6.809, 3.886, 20.555], [1.56, 0.222, 23.145], [5.064, 5.17, 20.993], [5.061, 5.472, 23.148], [5.06, 9.351, 24.62], [8.56, 0.222, 23.147], [6.811, 4.056, 22.664], [6.69, 7.856, 18.597], [3.213, 9.3, 20.446], [1.559, 9.352, 24.618], [1.564, 8.005, 20.948], [8.65, 5.201, 20.917], [3.311, 9.306, 22.663], [10.311, 2.807, 24.248], [8.666, 6.379, 19.199], [1.56, 5.472, 23.148], [1.56, 6.911, 24.672], [2.091, 1.434, 17.062], [3.758, 4.497, 17.323], [9.104, 6.15, 17.14], [0.456, 6.407, 14.906], [8.396, 2.046, 17.237], [3.648, 7.269, 12.576], [7.423, 2.46, 15.054], [10.03, 0.6, 15.89], [5.633, 0.873, 17.031], [0.267, 5.638, 16.548], [5.177, 7.915, 20.8], [1.074, 8.343, 14.703], [3.194, 5.141, 19.186], [2.926, 7.567, 14.25], [2.171, 4.429, 16.509], [10.346, 8.594, 16.248], [5.333, 3.837, 16.362], [3.246, 0.851, 19.819], [5.165, 2.616, 20.857], [9.341, 2.3, 15.415], [1.53, 6.509, 19.526], [2.054, 7.916, 11.582], [4.426, 6.295, 17.364], [3.181, 0.472, 12.296], [4.031, 2.964, 18.554], [6.214, 9.304, 17.373], [4.565, 9.577, 18.522], [6.532, 2.445, 16.716]]}, "structure_after_r2SCAN": {"cell_angstrom": [10.5, 10.5, 30.0], "elements": "O O Si O O O O O O O Si O O O Si Si O O Si Si O O Si Si O O Si O Si Si O Si Si Si Si Si O Si Si O Si O Si O O O O O Si O O O O O O Si O O O O O O O Si O O Si O O O O O Hf O O Hf O O O O O Hf Hf Hf O Hf O O O O Hf O O O Hf O O Hf Hf O O O O O O O Hf O O O Hf Hf Hf O O O O O O O O Hf O O O Hf Hf Hf O Hf O Hf O O Hf O O O O Hf Hf Hf O O Nb O O O Nb O O O Nb O Sn O O O O O O O Nb Sn O O O O Nb O Nb", "tags": "010111010010110100001001011111000111000000000101000011110111110111111000211212212211112222212211112211211212211121122121221121121222211211221221111111111111111111111111111", "positions_angstrom": [[8.918, 8.432, 8.506], [4.683, 8.949, 12.109], [9.775, 1.052, 7.273], [7.87, 10.077, 10.298], [9.878, 8.314, 10.956], [5.623, 0.67, 11.193], [4.837, 8.443, 8.104], [2.264, 9.87, 18.515], [6.283, 1.078, 8.72], [0.777, 1.049, 6.685], [9.83, 10.134, 16.84], [5.702, 6.305, 5.676], [1.899, 1.804, 9.361], [4.982, 6.726, 10.122], [7.134, 6.383, 6.548], [2.651, 1.065, 15.552], [3.78, 4.45, 5.421], [2.109, 9.531, 5.56], [1.842, 8.138, 6.402], [5.511, 2.351, 8.074], [10.089, 10.551, 18.436], [2.535, 3.349, 7.375], [4.111, 5.93, 6.072], [7.919, 3.871, 10.515], [6.579, 3.515, 7.852], [0.434, 9.333, 13.148], [0.587, 1.159, 10.018], [3.212, 5.619, 12.144], [0.742, 8.946, 11.59], [8.528, 8.578, 10.088], [4.159, 5.885, 7.696], [8.142, 3.76, 7.574], [2.794, 3.078, 8.944], [3.115, 1.751, 13.324], [2.482, 4.294, 11.683], [10.222, 3.354, 12.146], [8.94, 2.442, 6.973], [2.239, 0.499, 6.258], [9.228, 8.556, 6.916], [8.087, 7.658, 6.146], [5.133, 6.892, 8.539], [8.111, 5.044, 6.549], [3.501, 2.99, 6.11], [4.367, 2.756, 9.143], [4.866, 2.257, 6.6], [0.976, 10.26, 10.68], [2.849, 6.98, 5.753], [6.704, 4.903, 10.768], [3.508, 9.333, 8.434], [3.264, 0.193, 7.54], [6.653, 6.576, 8.09], [2.259, 8.384, 7.971], [7.46, 7.482, 10.657], [0.981, 4.336, 12.261], [3.256, 3.09, 12.46], [4.294, 10.284, 11.334], [0.204, 7.961, 6.458], [2.456, 4.208, 10.057], [7.533, 2.297, 10.651], [5.607, 6.641, 12.55], [5.25, 8.973, 16.167], [4.032, 1.522, 14.696], [8.663, 4.085, 9.085], [6.891, 0.871, 10.22], [3.63, 9.867, 9.928], [8.978, 4.236, 11.666], [6.291, 6.439, 11.105], [0.024, 2.143, 11.147], [1.743, 1.558, 14.24], [9.102, 10.183, 6.663], [2.8, 1.732, 5.328], [9.939, 0.973, 8.892], [10.602, 8.414, 24.183], [5.47, 10.806, 20.974], [8.918, 10.832, 20.894], [7.101, 3.166, 24.186], [1.931, 7.16, 17.325], [1.854, 4.459, 24.558], [3.601, 1.691, 22.796], [3.586, 7.91, 19.213], [10.6, 9.665, 22.6], [3.601, 3.164, 24.184], [5.381, 1.545, 19.265], [10.563, 9.397, 20.495], [10.442, 4.071, 16.026], [3.441, 8.707, 17.29], [8.852, 2.02, 24.61], [3.601, 6.942, 22.798], [7.102, 6.941, 22.798], [8.85, 9.709, 24.558], [8.852, 5.828, 23.085], [10.584, 2.553, 19.012], [10.602, 6.943, 22.794], [1.85, 2.018, 24.608], [1.767, 1.368, 18.909], [8.692, 8.248, 20.576], [1.521, 10.843, 20.834], [10.69, 4.071, 20.458], [3.602, 8.415, 24.185], [5.351, 2.018, 24.609], [1.972, 3.044, 20.384], [2.568, 9.907, 15.698], [10.601, 1.692, 22.797], [8.225, 9.906, 16.605], [10.818, 5.384, 18.888], [5.352, 7.268, 24.61], [5.389, 6.847, 19.357], [7.1, 9.664, 22.601], [10.6, 4.416, 22.603], [7.092, 5.66, 19.05], [7.076, 9.444, 20.542], [8.793, 1.684, 19.228], [7.103, 8.414, 24.185], [1.811, 5.509, 21.007], [6.99, 2.931, 18.775], [5.347, 4.459, 24.558], [8.848, 4.461, 24.56], [7.172, 10.825, 18.996], [7.102, 1.692, 22.798], [8.781, 3.068, 20.68], [8.854, 7.268, 24.61], [5.351, 0.578, 23.085], [10.607, 7.904, 19.13], [9.872, 2.709, 13.575], [3.601, 4.415, 22.6], [3.688, 4.006, 20.529], [7.09, 4.228, 20.501], [1.85, 0.579, 23.082], [5.347, 5.525, 20.937], [5.351, 5.829, 23.085], [5.35, 9.709, 24.558], [8.85, 0.58, 23.085], [7.101, 4.414, 22.602], [6.959, 8.205, 18.555], [3.506, 9.632, 20.401], [1.849, 9.709, 24.556], [1.847, 8.349, 20.895], [8.963, 5.549, 20.851], [3.601, 9.663, 22.6], [10.601, 3.165, 24.186], [8.933, 6.728, 19.161], [1.85, 5.829, 23.085], [1.85, 7.268, 24.61], [2.379, 1.707, 16.983], [4.031, 4.843, 17.277], [9.346, 6.425, 17.126], [0.624, 6.637, 14.906], [8.66, 2.334, 17.199], [3.735, 7.368, 12.572], [7.696, 2.789, 15.036], [10.316, 0.879, 15.895], [5.881, 1.211, 16.97], [0.51, 5.887, 16.563], [5.452, 8.27, 20.749], [1.259, 8.548, 14.709], [3.49, 5.487, 19.132], [3.073, 7.712, 14.266], [2.44, 4.737, 16.478], [10.599, 8.867, 16.272], [5.616, 4.192, 16.337], [3.541, 1.177, 19.776], [5.457, 2.965, 20.803], [9.606, 2.566, 15.41], [1.819, 6.853, 19.472], [2.096, 8.033, 11.638], [4.695, 6.643, 17.315], [3.225, 0.563, 12.252], [4.292, 3.296, 18.513], [6.47, 9.645, 17.311], [4.844, 9.891, 18.479], [6.791, 2.786, 16.677]]}, "run_times": ["melt and quench of 2 cells with the learned potential PET-MAD, 64 runs (171 atoms): 3,361 to 6,929 s each on 4 vCPUs (AMD EPYC, Intel Xeon).", "r²SCAN relaxation, 128 runs (171 atoms): 155 to 892 s each on 16 vCPUs (AMD EPYC, Intel Xeon).", "HSE06 single point, 4 runs (171 atoms): 633 to 824 s each on 16 vCPUs (AMD EPYC, Intel Xeon)."]}